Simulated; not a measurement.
{"material": "amorphous Sn₄₇In₄₀Ga₁₃ oxide", "nominal_atomic_percent": {"Ga": 4.75, "In": 14.63, "O": 63.44, "Sn": 17.18}, "how_its_cells_were_made": "The learned potential PET-MAD-S 1.6 cooled 6 melts of about 101 atoms (starting temperature 3300 to 3800 K) at 73 to 250 K/ps, with its pressure corrected to DFT's, to 45% of their starting temperature, and then to 300 K in a few ps. VASP, in r²SCAN+rVV10 without spin, then relaxed each glass's atoms and volume at 0 K. Springs kept the hot anions from pairing. So fast a quench leaves more disorder than a real glass has, and the composition may really crystallise or unmix.", "cell": "Number 1 of 6. One cell's values scatter about the glass's.", "atoms_in_the_cell": {"Ga": 5, "In": 15, "O": 64, "Sn": 17}, "structure": {"method": "A learned potential's quench, last relaxed in r²SCAN+rVV10 by our DFT code.", "cubic_cell_side_angstrom": 10.953, "positions_angstrom": {"Ga": [[7.2, 3.8, 7.72], [10.7, 4.65, 3.19], [7.28, 4.55, 2.66], [3.63, 0.78, 4.5], [8.72, 10.64, 10.9]], "In": [[6.03, 2.22, 5.43], [6.93, 1.61, 2.42], [1.11, 4.67, 9.0], [6.26, 6.12, 5.17], [5.22, 1.81, 8.89], [7.67, 4.52, 10.51], [7.48, 7.72, 1.87], [1.17, 1.59, 3.04], [0.48, 10.31, 5.52], [3.09, 9.25, 2.8], [0.12, 2.79, 0.22], [3.83, 4.71, 10.92], [1.08, 9.97, 0.39], [1.69, 1.77, 7.23], [2.01, 6.5, 2.48]], "O": [[3.25, 0.77, 8.19], [8.52, 0.46, 1.74], [1.39, 1.11, 0.77], [7.16, 4.09, 5.82], [1.89, 8.34, 1.4], [1.52, 8.84, 6.65], [6.18, 0.96, 7.15], [2.65, 6.34, 6.47], [3.76, 5.43, 1.97], [2.92, 2.78, 2.29], [1.04, 6.68, 9.94], [9.68, 7.59, 9.42], [5.75, 5.64, 10.45], [7.96, 1.78, 4.39], [5.56, 6.14, 7.26], [4.21, 2.66, 10.5], [1.83, 4.03, 10.8], [10.82, 2.99, 2.33], [3.05, 0.35, 2.76], [0.41, 2.62, 8.75], [3.51, 5.59, 8.96], [4.13, 8.54, 7.69], [9.98, 4.48, 10.35], [0.21, 5.84, 7.49], [8.37, 6.26, 0.69], [1.42, 9.42, 9.3], [1.9, 4.76, 3.91], [9.75, 1.25, 10.43], [0.2, 5.8, 1.78], [7.58, 3.39, 1.3], [10.87, 6.23, 4.57], [1.77, 1.02, 5.16], [7.03, 9.43, 6.06], [5.09, 7.81, 4.89], [5.47, 0.8, 1.11], [7.31, 9.29, 0.33], [5.6, 0.6, 4.03], [2.19, 3.84, 7.04], [5.08, 9.01, 2.27], [2.31, 7.85, 4.08], [9.48, 7.87, 2.86], [5.24, 3.38, 7.46], [3.84, 9.98, 5.04], [10.89, 3.55, 5.17], [8.12, 6.69, 5.88], [5.45, 10.61, 9.36], [9.91, 8.16, 6.94], [7.11, 2.83, 9.32], [10.89, 0.53, 7.16], [5.86, 3.4, 3.28], [9.62, 9.65, 4.85], [4.49, 5.05, 5.09], [8.77, 2.69, 7.19], [7.96, 5.31, 8.49], [0.36, 10.62, 3.18], [8.4, 10.75, 8.91], [7.48, 9.33, 3.25], [8.87, 4.56, 3.66], [6.88, 8.17, 8.58], [3.36, 10.51, 0.05], [6.68, 6.21, 3.07], [10.04, 9.53, 0.73], [4.41, 8.35, 10.29], [3.95, 2.5, 5.01]], "Sn": [[5.4, 9.82, 0.44], [9.45, 9.95, 2.78], [8.43, 7.12, 7.88], [3.99, 4.87, 7.07], [3.48, 1.42, 0.94], [5.17, 7.0, 9.03], [6.79, 10.14, 7.85], [5.92, 9.59, 4.42], [3.3, 8.13, 5.84], [9.66, 1.44, 8.46], [3.4, 9.88, 9.01], [3.87, 4.03, 3.51], [10.27, 6.37, 0.06], [8.94, 3.25, 5.22], [1.11, 5.16, 5.78], [9.53, 7.66, 4.89], [0.52, 7.84, 8.27]]}}, "density": {"method": "The volume that VASP's r²SCAN+rVV10 gave after the learned potential's quench.", "known_error": "It was 4% from the measured density (root mean square) in 45 oxide glasses and dense films.", "g_per_cm3": 6.46}, "thermal_conductivity": {"method": "Calculated by the harmonic theory of Allen and Feldman, in r²SCAN+rVV10 without spin, by our plane-wave PAW DFT code. That relaxed the cell's atoms again at its volume, to 0.003 eV/Å, and found its force constants by perturbation theory, at 500 eV and Γ. They were interpolated to 4×4×4 wavevectors, with the long-ranged forces of the Born charges. A mode's diffusivity sums its couplings to the others by the heat flux, and we gave that sum's delta function a Gaussian's standard deviation of 1 meV, which is four spacings of the lower half of the modes. The modes have Bose–Einstein statistics, and the structure is frozen at every temperature. Anharmonicity, the long free paths of sound waves, any electrons' heat and a film's interfaces are left out.", "known_error": "It usually reads low, and it failed its check on films. For about 55 bulk oxide glasses at room temperature, it gave a median 0.8 of the measured value, and 0.65 to 1.1 for eight in ten. About a quarter of those were measured as diffusivities, which we multiplied by our own heat capacities. For 19 oxide and nitride films the median was 0.8 too, but that range was 0.5 to 1.6, and it predicted the changes between one laboratory's films no better than assuming none. In–Zn and In–Ga–Zn oxides read 0.45 to 0.75, and no oxide of Hf or Zr could be checked. Other temperatures are nearly unchecked, and the cold values can be much lower still, as Si₃N₄'s was at 100 K.", "cautions": ["Some of these results are doubtful; see the notes after them."], "at_300_k_w_per_m_k": 0.778, "along_x_y_and_z_at_300_k_w_per_m_k": [0.759, 0.732, 0.843], "by_temperature_w_per_m_k": {"100 K": 0.435, "150 K": 0.572, "200 K": 0.666, "250 K": 0.732, "300 K": 0.778, "400 K": 0.834, "500 K": 0.865, "600 K": 0.883}, "notes_on_the_results": {"cautions": ["In this cell, some interpolated modes away from Γ are imaginary, and are left out."]}}, "dielectric_response": {"method": "Perturbation theory in r²SCAN+rVV10 by our DFT code, on a shifted 2×2×2 mesh, with the ions' part from the harmonic modes at Γ. One soft mode can dominate that part in a cell.", "known_error": "These weren't themselves checked against measurements. In 356 oxide cells both constants were a median 2% above those of a method in VASP, whose static constant erred by about 25% against measured oxides. That one was 1.6 to 1.8 times too high for five of nine films with much La or Zr, and only 0.4 to 0.6 of the four highest measured constants, those of Nb₂O₅, SrTa₂O₆, LaLuO₃ and a bismuth borate.", "electronic_dielectric_constant": 4.22, "static_dielectric_constant": 13.1, "mean_born_charges_e": {"Ga": 3.03, "In": 3.32, "O": -2.08, "Sn": 4.01}}, "notes_on_the_results": {"remarks": ["1 of the 6 melts showed Bragg peaks at first, and ended amorphous only when cooled again, faster."]}, "run_times": ["r²SCAN+rVV10 relaxation, perturbation theory with a field and Allen–Feldman sums in our DFT code (101 atoms): 819 s on 16 vCPUs (AMD EPYC)."]}